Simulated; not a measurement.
{"formula": "SrTeO4", "space_group": "Pbcn", "property": "Bader charges", "method": {"name": "r²SCAN, with Bader's analysis of the density", "program": "our DFT code", "known_error": "In our tests on over 100 crystals, our DFT code's and VASP's mean charges of an element differed by 0.01 e in the median, and by about 0.3 e at most, in perchlorates, where our DFT code's match a calculation with all the electrons."}, "notes": ["A Bader charge is not an oxidation state: in a salt it's usually smaller, and in an alloy it also counts how the atoms share the space.", "Our own script averages the atoms' charges, and gives any maximum of the density on a bond between two like atoms of a non-metal or metalloid to those atoms.", "The values leave out spin–orbit coupling.", "The remaining notes are on the crystal's structure and ground state.", "The gap in r²SCAN is typically 20 to 30% too narrow, by our tests."], "values": {"mean_charges_e": {"Sr": 1.7, "Te": 3.39, "O": -1.27}, "mean_basin_volumes_Å3": {"Sr": 17.9, "Te": 8.9, "O": 16.5}}, "structure": {"cell": {"a": 5.6, "b": 13.15, "c": 5.03}, "sites": [["Sr", "4c", 0, 0.1664, 0.25], ["Te", "4c", 0, 0.4302, 0.25], ["O", "8d", 0.1874, 0.4577, 0.5724], ["O", "8d", 0.2143, 0.3333, 0.1314]], "relaxed_in": "r²SCAN", "starting_structure": "a measured one from the Crystallography Open Database"}, "ground_state": {"method": "r²SCAN", "program": "our DFT code", "energy_above_hull_meV_per_atom": 0, "magnetic_order": "none"}, "run_times": {"this_property": ["Our DFT code, r²SCAN single point with Bader charges (24 atoms, 100 k-points): 42 s on 4 vCPUs (Intel Xeon)."]}}